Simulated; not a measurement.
{"material": "amorphous SiO₂/largely crystalline HfO₂ with an oxide layer of Dy, at 10.9×10¹⁴ cations/cm²", "family": "thinner and thicker dipole layers between amorphous silica and largely crystalline hafnia", "design": {"dopant": "Dy", "codopant": null, "share": 50, "cations": 12}, "added_cations_1e14_per_cm2": {"Dy": 10.88}, "method": "Learned potentials made this structure. NEP89 quenched the two films, and PET-MAD relaxed them, and then, with every mass set to 25 u, melted the middle of the stack at 5000 K, held it at 3200 K for 4.5 ps, cooled it to 1400 K in 9 ps and then to 100 K, and relaxed it. r²SCAN in our DFT code at 500 eV (PAW, Γ point, dipole correction) then relaxed it for up to 12 steps, towards 0.12 eV/Å. Atoms tagged 0 stayed where the potentials put them, and those tagged 2 moved as one body. The undoped stacks' and crystalline oxides' values were calculated beforehand in our DFT code, with the same PAW files. A threshold shift is the vacuum step of a blank, which is the same stack with a layer of HfO₂, less this stack's. The learned potential is poor for open 4f shells, so it melted Y in place of Dy, and only the DFT relaxation tells the two apart. There Dy is trivalent, with its 4f electrons held in the core, so their levels are left out of the gap. The blank's layer has as many cations as this one. What HSE06 adds to the blank is taken from a blank with eight. No cell was tested for whether bonds still join the silica to the hafnia.", "check_against_measurements": "At this dose the method failed its check. With La, Al and Y, mean shifts from the blank were 0.37 V off, where predicting no shift gives 0.29, though the three came out in the measured order. From the stack with no layer, which wasn't the check's zero, they were 0.20 V off. The measured values were interpolated or scaled from other doses, and the other elements and quantities are unchecked at this one. Measured with Dy alone, in other stacks: about −0.25 V from a 1 nm cap, of which an unknown share reached the interface (Van Elshocht et al., Journal of Vacuum Science and Technology B 27, 209, 2009).", "limits": "There is no silicon channel, gate metal or fixed charge, and the layer was put at the interface by hand. The potentials have no explicit long-range electrostatics. PET-MAD's energies favour large dipoles more than r²SCAN's do, so it probably exaggerates differences between layers. The slab's free faces can set its gap. The melt's height is fixed by an assumed volume for each oxide, which the added thickness mostly repeats.", "note": "This is one small glass. Its step scatters from glass to glass by 0.6 to 1.2 V, depending on the layer, so only the mean of many is a prediction. A state's shares are as our DFT code divides it among the atoms, and another division would give other shares.", "caution": "Some of these results are doubtful; see the notes after them.", "zero_of_the_shifts": "The blank only adds HfO₂ to HfO₂, which should shift nothing, yet its vacuum step lies 0.41 ± 0.05 V from that of the stack with no layer, for an unknown cause. So the zero of these shifts is unsure by about that much, and those from the blank were mostly more negative than the measured ones.", "threshold_shift_of_all_cells_V": {"mean": -0.648, "standard_error": 0.07, "cells": 127, "mean_from_the_stack_with_no_layer": -0.243}, "r2SCAN": {"vacuum_step_hafnia_less_silica_eV": -0.355, "slab_gap_eV": 3.859, "highest_filled_state_shares": {"O": 0.93, "Si": 0.0, "Hf": 0.04, "Dy": 0.03}, "lowest_empty_state_shares": {"O": 0.58, "Si": 0.03, "Hf": 0.03, "Dy": 0.35}, "threshold_shift_V": -0.693, "largest_force_left_eV_per_angstrom": 0.078, "dopants": {"Dy": {"effective_coordination_number": 5.1, "oxygen_bond_angstrom": 2.245, "share_of_its_oxygens_on_Si": 0.47, "share_of_its_oxygens_on_Hf": 0.45}}, "Si_O_Si_bridges": 40, "oxygens_on_one_Si": 16, "O_O_bonds": 0}, "structure_from_the_learned_potentials": {"cell_angstrom": [10.5, 10.5, 30.0], "elements": "O O Si O O Si O O O O Si Si O Si O O Si Si Si O Si O O O Si Si O O O O Si Si O O O O Si O O O O O Si O Si Si O Si O O O O Si O O O O O O O O Si O Si Si Si O O Si O O O O O Hf O O O O O O Hf Hf Hf Hf O Hf Hf O O O O O O O Hf O Hf O O O O O O Hf O Hf Hf O O Hf O Hf O O O O O Hf Hf Hf O O Hf O O O Hf O O O Hf Hf O O Hf O O O O Hf Hf O O O Dy O O Dy Dy O O Dy O Dy Dy O Dy Dy O Dy O O Dy O Dy O O O O Dy O O O", "tags": "100111001101111001110010100101000110100000010100001100010110011111110101211221212111122111112222212112211222112221221111111122221112212212112222111111111111111111111111111111", "positions_angstrom": [[10.396, 5.674, 11.143], [4.109, 6.675, 7.241], [1.584, 4.051, 7.764], [9.682, 9.326, 12.088], [7.036, 6.017, 11.175], [1.132, 4.683, 10.878], [2.352, 7.379, 5.488], [8.678, 5.124, 7.381], [3.36, 1.931, 10.013], [8.726, 3.26, 9.461], [1.629, 8.667, 6.208], [7.966, 2.866, 13.569], [10.212, 2.435, 17.245], [1.671, 8.822, 9.376], [7.158, 1.46, 10.866], [1.655, 8.47, 7.834], [7.398, 9.168, 8.297], [3.062, 6.795, 11.364], [9.444, 9.874, 10.583], [4.985, 0.925, 12.328], [3.836, 0.393, 6.066], [2.869, 3.189, 7.296], [4.947, 5.403, 13.339], [0.127, 3.354, 7.6], [0.76, 6.205, 15.595], [7.943, 5.652, 6.017], [7.91, 9.407, 5.197], [0.196, 9.345, 9.73], [6.96, 10.434, 7.377], [2.148, 7.599, 10.288], [5.672, 6.67, 7.66], [6.789, 10.482, 5.756], [5.194, 10.15, 5.516], [2.623, 10.093, 9.728], [6.633, 9.545, 12.049], [5.534, 3.272, 6.422], [3.986, 1.346, 13.533], [0.074, 8.82, 5.72], [6.182, 8.06, 8.356], [6.534, 6.389, 6.329], [7.602, 4.289, 5.145], [2.514, 9.981, 5.814], [3.943, 3.288, 6.066], [5.242, 10.486, 9.895], [9.007, 8.393, 5.923], [6.038, 0.341, 11.28], [3.984, 0.674, 7.671], [2.973, 6.073, 6.235], [8.116, 2.613, 7.048], [3.692, 1.853, 5.312], [0.884, 3.254, 11.562], [1.616, 4.44, 9.332], [9.042, 3.619, 7.895], [3.614, 4.779, 5.412], [7.008, 1.477, 5.112], [4.603, 6.664, 10.725], [8.846, 6.849, 5.37], [2.477, 5.326, 11.586], [8.631, 3.22, 12.058], [8.65, 8.45, 7.521], [5.913, 5.393, 8.629], [3.866, 0.623, 9.277], [9.693, 1.042, 10.668], [8.55, 2.269, 10.732], [5.086, 3.918, 12.698], [5.767, 5.474, 10.322], [8.636, 4.064, 14.459], [5.264, 4.099, 11.056], [7.038, 2.917, 5.882], [8.07, 9.571, 9.737], [1.665, 5.462, 6.986], [6.4, 3.234, 13.358], [0.406, 6.058, 24.882], [6.325, 7.776, 18.92], [2.462, 4.313, 20.793], [8.046, 7.8, 22.873], [5.326, 0.804, 23.068], [1.365, 2.637, 21.009], [8.091, 2.548, 24.828], [3.79, 7.92, 19.188], [0.401, 2.558, 24.887], [5.088, 9.614, 19.516], [2.518, 7.782, 20.789], [7.783, 4.321, 20.681], [5.156, 6.067, 19.435], [0.399, 9.561, 24.888], [6.799, 4.299, 24.455], [7.806, 7.804, 20.708], [6.295, 0.826, 18.912], [3.833, 0.776, 19.396], [1.109, 0.848, 19.321], [6.329, 4.339, 19.133], [8.046, 4.297, 22.87], [8.091, 9.544, 24.834], [5.326, 4.304, 23.065], [1.548, 7.81, 24.459], [0.076, 0.806, 23.071], [2.462, 0.837, 20.832], [2.796, 7.815, 22.872], [3.943, 9.508, 21.242], [6.632, 6.106, 20.864], [8.046, 0.796, 22.875], [5.326, 7.807, 23.067], [9.195, 2.52, 21.085], [5.794, 1.031, 16.664], [0.074, 7.809, 23.072], [4.21, 2.555, 23.354], [6.797, 7.8, 24.458], [10.043, 9.721, 14.835], [0.413, 9.723, 17.488], [1.546, 0.809, 24.462], [8.096, 6.044, 24.828], [9.462, 2.553, 23.357], [7.268, 9.898, 16.098], [5.65, 2.552, 24.882], [2.842, 9.56, 24.833], [5.222, 7.86, 14.75], [3.93, 2.594, 21.206], [5.145, 2.559, 19.508], [10.453, 9.552, 19.507], [10.481, 2.525, 19.373], [1.325, 4.132, 18.899], [7.86, 7.418, 13.533], [7.815, 0.795, 20.67], [2.797, 4.307, 22.869], [2.847, 6.059, 24.823], [2.844, 2.562, 24.831], [9.464, 6.053, 23.356], [3.976, 6.124, 21.161], [7.449, 2.127, 16.61], [6.66, 9.565, 20.822], [9.46, 9.556, 23.36], [6.795, 0.799, 24.46], [9.07, 0.679, 19.072], [5.653, 6.053, 24.879], [4.214, 6.056, 23.351], [9.122, 6.014, 21.144], [0.076, 4.304, 23.071], [1.417, 6.032, 20.885], [9.163, 9.604, 21.22], [1.551, 4.306, 24.457], [4.209, 9.556, 23.358], [5.649, 9.552, 24.886], [2.797, 0.813, 22.876], [1.951, 5.068, 15.6], [9.309, 0.478, 16.633], [3.837, 2.979, 13.203], [8.245, 1.355, 13.965], [6.119, 8.12, 16.65], [3.694, 6.392, 14.813], [9.046, 4.214, 19.041], [3.856, 4.356, 19.311], [1.736, 1.431, 11.285], [3.073, 7.594, 12.783], [8.118, 9.65, 13.824], [3.067, 4.145, 17.317], [4.716, 9.652, 17.341], [2.378, 8.824, 17.449], [0.863, 8.651, 13.672], [1.269, 7.878, 19.059], [8.754, 3.875, 16.761], [9.109, 7.936, 19.208], [4.398, 6.018, 17.066], [8.942, 5.678, 12.693], [10.206, 5.876, 16.78], [10.409, 6.074, 19.222], [1.781, 7.609, 15.687], [4.611, 2.538, 17.446], [1.4, 9.515, 21.003], [2.537, 0.648, 13.21], [5.936, 7.471, 12.635], [6.678, 2.509, 20.882], [4.665, 1.067, 14.975], [0.128, 6.543, 14.122]]}, "structure_after_r2SCAN": {"cell_angstrom": [10.5, 10.5, 30.0], "elements": "O O Si O O Si O O O O Si Si O Si O O Si Si Si O Si O O O Si Si O O O O Si Si O O O O Si O O O O O Si O Si Si O Si O O O O Si O O O O O O O O Si O Si Si Si O O Si O O O O O Hf O O O O O O Hf Hf Hf Hf O Hf Hf O O O O O O O Hf O Hf O O O O O O Hf O Hf Hf O O Hf O Hf O O O O O Hf Hf Hf O O Hf O O O Hf O O O Hf Hf O O Hf O O O O Hf Hf O O O Dy O O Dy Dy O O Dy O Dy Dy O Dy Dy O Dy O O Dy O Dy O O O O Dy O O O", "tags": "100111001101111001110010100101000110100000010100001100010110011111110101211221212111122111112222212112211222112221221111111122221112212212112222111111111111111111111111111111", "positions_angstrom": [[10.266, 5.654, 10.968], [4.109, 6.675, 7.241], [1.584, 4.051, 7.764], [9.723, 9.265, 11.887], [6.918, 6.156, 11.142], [1.043, 4.702, 10.843], [2.352, 7.379, 5.488], [8.678, 5.124, 7.381], [3.228, 1.876, 9.922], [8.701, 3.305, 9.435], [1.629, 8.667, 6.208], [7.885, 3.033, 13.477], [10.077, 2.814, 16.841], [1.706, 8.876, 9.358], [7.085, 1.59, 10.862], [1.655, 8.47, 7.834], [7.398, 9.168, 8.297], [2.958, 6.829, 11.282], [9.484, 9.982, 10.479], [4.814, 0.89, 12.133], [3.836, 0.393, 6.066], [2.869, 3.189, 7.296], [4.891, 5.424, 13.274], [0.127, 3.354, 7.6], [0.618, 6.453, 15.266], [7.943, 5.652, 6.017], [7.91, 9.407, 5.197], [0.376, 9.784, 9.656], [6.96, 10.434, 7.377], [1.892, 7.605, 10.311], [5.672, 6.67, 7.66], [6.789, 10.482, 5.756], [5.194, 10.15, 5.516], [2.889, 9.887, 9.739], [6.637, 9.647, 11.94], [5.534, 3.272, 6.422], [3.812, 1.355, 13.308], [0.074, 8.82, 5.72], [6.182, 8.06, 8.356], [6.534, 6.389, 6.329], [7.602, 4.289, 5.145], [2.514, 9.981, 5.814], [3.943, 3.288, 6.066], [5.356, 10.588, 9.752], [9.007, 8.393, 5.923], [6.01, 0.425, 11.195], [3.984, 0.674, 7.671], [2.973, 6.073, 6.235], [8.116, 2.613, 7.048], [3.692, 1.853, 5.312], [0.802, 3.27, 11.525], [1.64, 4.429, 9.332], [9.042, 3.619, 7.895], [3.614, 4.779, 5.412], [7.008, 1.477, 5.112], [4.463, 6.665, 10.587], [8.846, 6.849, 5.37], [2.339, 5.393, 11.61], [8.502, 3.421, 11.966], [8.65, 8.45, 7.521], [5.913, 5.393, 8.629], [3.895, 0.601, 9.26], [9.589, 1.14, 10.703], [8.473, 2.384, 10.728], [5.003, 3.938, 12.638], [5.691, 5.521, 10.294], [8.442, 4.361, 14.249], [5.229, 4.13, 11.007], [7.038, 2.917, 5.882], [8.126, 9.619, 9.679], [1.665, 5.462, 6.986], [6.269, 3.16, 13.308], [0.21, 6.32, 24.402], [6.17, 7.977, 18.481], [2.269, 4.587, 20.344], [7.85, 8.061, 22.393], [5.13, 1.066, 22.588], [1.185, 2.908, 20.578], [7.895, 2.809, 24.348], [3.62, 8.192, 18.698], [0.205, 2.82, 24.407], [4.94, 9.842, 19.074], [2.342, 8.048, 20.31], [7.578, 4.597, 20.242], [4.943, 6.271, 18.917], [0.203, 9.823, 24.408], [6.603, 4.56, 23.975], [7.621, 8.035, 20.231], [6.158, 1.083, 18.497], [3.657, 0.984, 18.887], [0.949, 1.149, 18.866], [6.181, 4.573, 18.622], [7.851, 4.558, 22.39], [7.895, 9.806, 24.353], [5.13, 4.566, 22.585], [1.352, 8.071, 23.979], [-0.12, 1.068, 22.591], [2.301, 1.096, 20.354], [2.6, 8.077, 22.392], [3.76, 9.76, 20.768], [6.43, 6.335, 20.386], [7.85, 1.058, 22.395], [5.13, 8.069, 22.587], [9.01, 2.757, 20.645], [5.696, 1.256, 16.338], [-0.122, 8.07, 22.592], [4.015, 2.816, 22.874], [6.601, 8.061, 23.978], [10.128, 9.978, 14.489], [0.317, 10.06, 17.045], [1.35, 1.07, 23.982], [7.9, 6.305, 24.348], [9.266, 2.815, 22.876], [7.279, 10.178, 15.703], [5.454, 2.814, 24.402], [2.646, 9.822, 24.352], [5.048, 8.027, 14.586], [3.748, 2.798, 20.742], [4.984, 2.806, 19.078], [10.281, 9.829, 19.024], [10.304, 2.798, 18.978], [1.144, 4.418, 18.49], [7.676, 7.6, 13.544], [7.654, 1.051, 20.204], [2.601, 4.569, 22.389], [2.651, 6.321, 24.343], [2.648, 2.824, 24.351], [9.268, 6.315, 22.876], [3.776, 6.372, 20.654], [7.318, 2.406, 16.227], [6.498, 9.806, 20.362], [9.264, 9.818, 22.879], [6.599, 1.061, 23.979], [8.916, 0.982, 18.593], [5.457, 6.314, 24.399], [4.018, 6.317, 22.87], [8.93, 6.309, 20.677], [-0.12, 4.565, 22.591], [1.227, 6.315, 20.432], [8.991, 9.884, 20.733], [1.355, 4.568, 23.977], [4.013, 9.818, 22.878], [5.453, 9.814, 24.406], [2.601, 1.075, 22.396], [1.749, 5.265, 15.275], [9.259, 0.881, 16.151], [3.709, 2.99, 13.016], [8.398, 1.566, 13.846], [6.23, 8.41, 16.275], [3.601, 6.486, 14.685], [8.895, 4.5, 18.676], [3.686, 4.517, 18.894], [1.538, 1.431, 11.096], [3.128, 7.705, 12.632], [8.185, 9.77, 13.611], [2.794, 4.218, 16.949], [4.751, 9.873, 16.94], [2.266, 9.17, 17.04], [0.978, 8.892, 13.392], [1.103, 8.157, 18.575], [8.511, 4.188, 16.495], [8.924, 8.218, 18.719], [4.188, 6.053, 16.793], [8.828, 5.896, 12.543], [10.022, 6.177, 16.418], [10.242, 6.365, 18.788], [1.692, 7.808, 15.396], [4.469, 2.744, 17.009], [1.222, 9.78, 20.512], [2.368, 0.616, 12.982], [5.779, 7.638, 12.551], [6.501, 2.779, 20.438], [4.448, 1.06, 14.738], [0.037, 6.825, 13.786]]}, "notes_on_the_results": {"known_limit": "Where our DFT code holds a lanthanide's 4f shell in the core, it uses pslibrary's PAW files with an added f projector. That projector was set by agreement with VASP, so a repeat in VASP isn't wholly independent. "}, "run_times": ["melt and quench of 2 cells with the learned potential PET-MAD, 64 runs (174 atoms): 2,479 to 5,408 s each on 4 vCPUs (AMD EPYC, Intel Xeon).", "r²SCAN relaxation in our DFT code, 127 runs (174 atoms): 151 to 1,354 s each on 16 vCPUs (AMD EPYC, Intel Xeon).", "HSE06 single point in our DFT code, 4 runs (174 atoms): 646 to 1,273 s each on 16 vCPUs (AMD EPYC, Intel Xeon)."]}